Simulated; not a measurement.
{"material": "amorphous SiO₂/largely crystalline HfO₂ with an oxide layer of 50% Ce and 50% Sn", "family": "dipole layers between amorphous silica and largely crystalline hafnia", "design": {"dopant": "Sn", "codopant": "Ce", "share": 50}, "added_cations_1e14_per_cm2": {"Ce": 3.63, "Sn": 3.63}, "method": "Learned potentials made this structure. NEP89 quenched the two films, and PET-MAD relaxed them, and then, with every mass set to 25 u, melted the middle of the stack at 5000 K, held it at 3200 K for 4.5 ps, cooled it to 1400 K in 9 ps and then to 100 K, and relaxed it. r²SCAN at 500 eV (PAW, Γ point, dipole correction) then relaxed it for up to 12 steps, towards 0.12 eV/Å. Atoms tagged 0 stayed where the potentials put them, and those tagged 2 moved as one body. The undoped stacks' and crystalline oxides' values were calculated beforehand in the DFT code, with the same PAW files. A threshold shift is the vacuum step of a blank, which is the same stack with a layer of HfO₂, less this stack's.", "check_against_measurements": "This method missed its check: for six elements, differences between mean shifts were 0.32 V off, where 0.25 was allowed and predicting no change gives 0.44. That supports a large change's direction, and not its size. The other quantities are unchecked. No measured shift was compared for Ce. No measured shift was compared for Sn.", "limits": "There is no silicon channel, gate metal or fixed charge, and the layer was put at the interface by hand. The potentials have no explicit long-range electrostatics. PET-MAD's energies favour large dipoles more than r²SCAN's do, so it probably exaggerates differences between layers. The slab's free faces can set its gap. The melt's height is fixed by an assumed volume for each oxide, which the added thickness mostly repeats.", "note": "This is one small glass. Its step scatters from glass to glass by 0.6 to 1.2 V, depending on the layer, so only the mean of many is a prediction. A state's shares are as the DFT code divides it among the atoms, and another division would give other shares.", "zero_of_the_shifts": "The blank only adds HfO₂ to HfO₂, which should shift nothing, yet its vacuum step lies 0.26 ± 0.05 V from that of the stack with no layer, for an unknown cause. So the zero of these shifts is unsure by about that much, and those from the blank were mostly more negative than the measured ones.", "threshold_shift_of_all_cells_V": {"mean": -0.331, "standard_error": 0.055, "cells": 119, "mean_from_the_stack_with_no_layer": -0.073}, "r2SCAN": {"vacuum_step_hafnia_less_silica_eV": -1.307, "slab_gap_eV": 1.008, "highest_filled_state_shares": {"O": 0.95, "Si": 0.0, "Hf": 0.05, "Sn": 0.0, "Ce": 0.0}, "lowest_empty_state_shares": {"O": 0.05, "Si": 0.0, "Hf": 0.0, "Sn": 0.0, "Ce": 0.95}, "threshold_shift_V": -0.062, "largest_force_left_eV_per_angstrom": 0.047, "dopants": {"Ce": {"effective_coordination_number": 4.83, "oxygen_bond_angstrom": 2.262, "share_of_its_oxygens_on_Si": 0.17, "share_of_its_oxygens_on_Hf": 0.78}, "Sn": {"effective_coordination_number": 5.02, "oxygen_bond_angstrom": 2.038, "share_of_its_oxygens_on_Si": 0.44, "share_of_its_oxygens_on_Hf": 0.5}}, "Si_O_Si_bridges": 42, "oxygens_on_one_Si": 13, "O_O_bonds": 0}, "structure_from_the_learned_potentials": {"cell_angstrom": [10.5, 10.5, 30.0], "elements": "O O Si O O O O Si Si O O Si O O O Si O O Si Si Si O O Si O O O Si O O Si Si O O O O O Si Si O O O Si Si O O Si O O Si O O O O O O O O O Si O Si Si O O O O Si Si O O Si Hf O O O Hf Hf O O O Hf O Hf O Hf Hf O O Hf Hf O O O O Hf O O O O Hf Hf O Hf Hf O O O O O O O O O Hf Hf Hf Hf O O O O O Hf O O Hf O O O O Hf O O O Hf Hf O O O Hf O O O O Sn O Sn Ce O O Sn O O O Ce O O O O O Ce O Sn O O O Ce", "tags": "100010111010110001101101111100110011101101010001000101011110010100001000112212121111212222222122211212122112112211121222122111111112122211221221111111111111111111111111", "positions_angstrom": [[8.695, 2.351, 10.803], [0.514, 7.755, 8.261], [7.578, 5.099, 6.3], [5.448, 2.96, 7.654], [0.908, 8.629, 11.248], [6.96, 9.418, 6.083], [8.241, 6.852, 11.937], [8.188, 3.284, 12.011], [3.373, 0.108, 9.718], [1.35, 4.02, 5.715], [3.189, 2.565, 14.667], [0.034, 3.964, 6.7], [2.466, 0.375, 11.025], [10.318, 0.381, 14.98], [3.249, 5.728, 5.946], [6.077, 6.374, 8.554], [7.47, 6.648, 5.726], [9.646, 6.132, 9.794], [9.053, 0.82, 10.447], [3.808, 7.034, 6.71], [5.423, 3.067, 11.154], [6.716, 3.912, 11.642], [5.039, 7.69, 5.881], [9.578, 0.675, 16.421], [5.64, 2.995, 14.665], [7.749, 10.353, 10.64], [7.65, 7.751, 14.884], [6.668, 6.999, 11.557], [6.71, 7.757, 7.987], [0.316, 5.029, 7.891], [6.292, 0.237, 9.997], [4.535, 2.098, 13.844], [4.504, 6.445, 8.084], [2.979, 3.756, 7.787], [2.42, 0.007, 15.754], [4.836, 9.972, 10.094], [9.238, 4.532, 12.047], [4.164, 3.02, 8.611], [9.524, 5.981, 11.376], [2.787, 0.32, 18.59], [4.05, 3.232, 5.463], [1.666, 6.212, 10.09], [5.555, 2.891, 6.048], [1.168, 10.151, 11.686], [9.461, 0.794, 8.894], [3.743, 1.508, 9.019], [9.966, 0.881, 7.364], [6.186, 8.538, 11.681], [0.534, 10.145, 7.052], [2.902, 4.169, 6.196], [2.411, 9.718, 8.791], [6.305, 6.317, 10.14], [6.595, 4.036, 5.536], [4.411, 2.681, 12.346], [0.008, 2.388, 7.088], [0.987, 8.462, 15.181], [8.169, 2.513, 13.407], [5.637, 6.395, 12.717], [0.316, 6.459, 12.244], [0.559, 6.25, 8.902], [9.084, 4.483, 6.134], [1.203, 10.062, 14.776], [1.488, 8.949, 7.705], [4.586, 3.805, 9.972], [8.576, 0.774, 6.554], [6.12, 1.372, 5.872], [6.996, 5.216, 7.835], [7.029, 0.372, 6.809], [1.754, 7.225, 11.478], [2.605, 8.134, 6.82], [6.599, 0.377, 8.433], [6.583, 7.89, 6.362], [7.055, 5.308, 18.311], [1.188, 5.761, 15.643], [6.436, 5.527, 24.529], [1.517, 0.279, 22.723], [8.972, 3.82, 20.402], [2.628, 9.026, 23.005], [7.874, 7.256, 18.691], [9.294, 3.777, 22.524], [6.649, 3.737, 16.95], [4.713, 7.655, 18.21], [9.519, 4.132, 15.456], [3.91, 0.089, 20.304], [3.994, 2.029, 24.493], [1.807, 7.045, 20.389], [0.042, 0.275, 24.11], [4.047, 0.279, 22.529], [9.243, 2.028, 24.484], [2.631, 2.028, 23.014], [7.878, 5.526, 23.001], [9.241, 5.531, 24.48], [6.438, 9.022, 24.53], [5.306, 1.474, 19.855], [1.185, 2.027, 24.537], [5.293, 0.273, 24.114], [4.045, 3.776, 22.53], [2.571, 7.099, 13.067], [8.394, 9.08, 20.858], [6.764, 3.774, 22.722], [9.114, 0.402, 20.321], [5.292, 7.274, 24.107], [6.234, 6.578, 16.855], [5.292, 3.775, 24.115], [7.88, 2.026, 23.007], [2.887, 5.414, 20.89], [1.551, 3.662, 17.718], [1.515, 3.777, 22.724], [4.924, 9.082, 19.484], [0.222, 8.02, 19.284], [9.292, 7.275, 22.518], [6.764, 0.275, 22.72], [9.314, 6.618, 16.557], [9.111, 4.596, 18.441], [6.447, 1.875, 18.258], [0.04, 3.776, 24.113], [4.467, 10.129, 15.837], [2.628, 5.528, 23.007], [1.184, 5.529, 24.531], [9.296, 0.28, 22.522], [1.618, 10.19, 13.236], [4.042, 7.274, 22.523], [6.437, 2.023, 24.533], [7.825, 8.229, 16.882], [7.916, 0.692, 18.774], [3.454, 8.337, 16.64], [1.457, 1.973, 18.974], [8.142, 2.063, 20.999], [4.781, 0.512, 14.027], [2.534, 8.975, 20.904], [0.287, 1.21, 17.361], [0.039, 7.276, 24.105], [10.479, 2.622, 20.042], [1.511, 7.277, 22.713], [3.994, 9.024, 24.48], [7.878, 9.025, 22.999], [5.96, 6.515, 14.802], [6.867, 3.616, 19.463], [6.762, 7.276, 22.712], [1.186, 9.023, 24.53], [9.108, 7.221, 20.332], [9.244, 9.027, 24.475], [3.993, 5.529, 24.485], [5.3, 5.868, 19.171], [0.446, 0.132, 19.612], [4.368, 8.142, 12.437], [3.249, 7.863, 10.902], [2.598, 7.131, 15.146], [1.304, 9.337, 17.992], [6.012, 1.688, 10.608], [5.065, 1.284, 16.834], [0.054, 4.773, 17.043], [5.989, 9.119, 16.891], [2.776, 2.015, 20.692], [4.097, 5.742, 15.387], [4.494, 3.91, 20.31], [2.76, 7.263, 18.696], [10.29, 0.419, 11.397], [4.097, 3.346, 18.362], [4.588, 8.3, 14.406], [7.396, 5.179, 14.504], [9.415, 6.28, 14.513], [9.271, 9.634, 16.964], [7.648, 3.222, 15.187], [7.957, 5.59, 20.846], [8.228, 1.578, 16.261], [0.116, 5.85, 20.519], [3.924, 3.577, 16.308]]}, "structure_after_r2SCAN": {"cell_angstrom": [10.5, 10.5, 30.0], "elements": "O O Si O O O O Si Si O O Si O O O Si O O Si Si Si O O Si O O O Si O O Si Si O O O O O Si Si O O O Si Si O O Si O O Si O O O O O O O O O Si O Si Si O O O O Si Si O O Si Hf O O O Hf Hf O O O Hf O Hf O Hf Hf O O Hf Hf O O O O Hf O O O O Hf Hf O Hf Hf O O O O O O O O O Hf Hf Hf Hf O O O O O Hf O O Hf O O O O Hf O O O Hf Hf O O O Hf O O O O Sn O Sn Ce O O Sn O O O Ce O O O O O Ce O Sn O O O Ce", "tags": "100010111010110001101101111100110011101101010001000101011110010100001000112212121111212222222122211212122112112211121222122111111112122211221221111111111111111111111111", "positions_angstrom": [[8.682, 2.339, 10.827], [0.514, 7.755, 8.261], [7.578, 5.099, 6.3], [5.448, 2.96, 7.654], [0.881, 8.588, 11.215], [6.96, 9.418, 6.083], [8.208, 6.807, 11.976], [8.145, 3.252, 12.038], [3.368, 0.106, 9.724], [1.35, 4.02, 5.715], [3.037, 2.423, 14.589], [0.034, 3.964, 6.7], [2.469, 0.322, 11.054], [10.124, 0.18, 14.964], [3.249, 5.728, 5.946], [6.077, 6.374, 8.554], [7.47, 6.648, 5.726], [9.652, 6.113, 9.82], [9.046, 0.814, 10.443], [3.808, 7.034, 6.71], [5.391, 3.03, 11.154], [6.666, 3.876, 11.682], [5.039, 7.69, 5.881], [9.337, 0.526, 16.361], [5.49, 2.766, 14.626], [7.749, 10.338, 10.638], [7.502, 7.592, 14.959], [6.635, 6.972, 11.567], [6.71, 7.757, 7.987], [0.316, 5.029, 7.891], [6.293, 0.221, 9.991], [4.367, 1.934, 13.76], [4.504, 6.445, 8.084], [2.979, 3.756, 7.787], [2.212, -0.204, 15.758], [4.831, 9.963, 10.097], [9.186, 4.515, 12.103], [4.164, 3.02, 8.611], [9.506, 5.953, 11.401], [2.34, 0.221, 18.65], [4.05, 3.232, 5.463], [1.672, 6.203, 10.087], [5.555, 2.891, 6.048], [1.144, 10.103, 11.674], [9.461, 0.794, 8.894], [3.743, 1.508, 9.019], [9.966, 0.881, 7.364], [6.185, 8.52, 11.7], [0.534, 10.145, 7.052], [2.902, 4.169, 6.196], [2.411, 9.718, 8.791], [6.312, 6.304, 10.138], [6.595, 4.036, 5.536], [4.333, 2.582, 12.289], [0.008, 2.388, 7.088], [0.742, 8.268, 15.102], [8.106, 2.474, 13.429], [5.568, 6.362, 12.688], [0.312, 6.415, 12.252], [0.559, 6.25, 8.902], [9.084, 4.483, 6.134], [1.01, 9.871, 14.75], [1.488, 8.949, 7.705], [4.579, 3.798, 9.976], [8.576, 0.774, 6.554], [6.12, 1.372, 5.872], [6.996, 5.216, 7.835], [7.029, 0.372, 6.809], [1.73, 7.191, 11.488], [2.605, 8.134, 6.82], [6.599, 0.377, 8.433], [6.583, 7.89, 6.362], [6.657, 5.185, 18.339], [0.924, 5.579, 15.716], [5.965, 5.409, 24.564], [1.046, 0.161, 22.758], [8.453, 3.644, 20.456], [2.157, 8.908, 23.04], [7.484, 7.12, 18.729], [8.823, 3.659, 22.559], [6.307, 3.581, 16.944], [4.362, 7.548, 18.221], [9.254, 4.042, 15.597], [3.458, -0.039, 20.348], [3.523, 1.911, 24.528], [1.417, 6.949, 20.404], [-0.43, 0.157, 24.145], [3.576, 0.161, 22.564], [8.771, 1.91, 24.519], [2.16, 1.91, 23.048], [7.407, 5.408, 23.036], [8.77, 5.413, 24.515], [5.966, 8.904, 24.564], [4.84, 1.367, 19.902], [0.714, 1.909, 24.572], [4.821, 0.155, 24.149], [3.573, 3.658, 22.564], [2.538, 7.1, 13.102], [7.971, 8.959, 20.879], [6.292, 3.656, 22.757], [8.658, 0.307, 20.362], [4.82, 7.156, 24.142], [5.948, 6.433, 16.838], [4.821, 3.657, 24.15], [7.409, 1.908, 23.042], [2.48, 5.3, 20.89], [1.063, 3.619, 18.036], [1.043, 3.659, 22.758], [4.493, 8.99, 19.497], [-0.184, 7.891, 19.31], [8.82, 7.157, 22.553], [6.293, 0.157, 22.754], [9.131, 6.526, 16.689], [8.669, 4.471, 18.527], [6.009, 1.74, 18.34], [-0.432, 3.658, 24.147], [4.246, 9.931, 15.771], [2.157, 5.41, 23.042], [0.712, 5.411, 24.566], [8.824, 0.162, 22.557], [1.51, 10.091, 13.247], [3.571, 7.156, 22.558], [5.966, 1.905, 24.568], [7.539, 8.109, 16.945], [7.486, 0.558, 18.779], [3.268, 8.077, 16.508], [0.976, 1.841, 19.059], [7.581, 1.917, 21.032], [4.544, 0.335, 13.943], [2.091, 8.874, 20.932], [-0.002, 1.098, 17.337], [-0.432, 7.158, 24.139], [9.9, 2.332, 20.122], [1.04, 7.159, 22.747], [3.523, 8.906, 24.514], [7.407, 8.907, 23.034], [5.73, 6.402, 14.784], [6.399, 3.5, 19.498], [6.291, 7.158, 22.747], [0.715, 8.905, 24.564], [8.696, 7.096, 20.394], [8.772, 8.909, 24.51], [3.521, 5.411, 24.52], [4.872, 5.763, 19.146], [-0.024, -0.043, 19.595], [4.362, 8.187, 12.462], [3.242, 7.838, 10.95], [2.306, 6.889, 15.125], [0.885, 9.219, 18.034], [6.016, 1.673, 10.603], [4.757, 1.127, 16.811], [-0.303, 4.747, 17.209], [5.72, 8.99, 16.963], [2.313, 1.913, 20.732], [3.882, 5.556, 15.262], [4.029, 3.788, 20.322], [2.36, 7.251, 18.682], [10.289, 0.403, 11.377], [3.769, 3.225, 18.318], [4.708, 8.261, 14.408], [7.2, 5.057, 14.52], [9.185, 6.158, 14.577], [9.002, 9.51, 16.97], [7.45, 3.087, 15.199], [7.522, 5.464, 20.879], [7.999, 1.408, 16.167], [-0.262, 5.774, 20.588], [3.834, 3.382, 16.239]]}, "run_times": ["melt and quench of 2 cells with the learned potential PET-MAD, 64 runs (168 atoms): 2,200 to 5,643 s each on 4 vCPUs (AMD EPYC, Intel Xeon).", "r²SCAN relaxation, 127 runs (168 atoms): 482 to 7,716 s each on 16 vCPUs (AMD EPYC, Intel Xeon).", "HSE06 single point, 4 runs (168 atoms): 494 to 1,278 s each on 16 vCPUs (AMD EPYC, Intel Xeon)."]}